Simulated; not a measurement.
{"formula": "Y2Ni17", "space_group": "P6_3/mmc", "property": "Bader charges", "method": {"name": "r²SCAN, with Bader's analysis of the density", "program": "our DFT code", "known_error": "In our tests on over 100 crystals, our DFT code's and VASP's mean charges of an element differed by 0.01 e in the median, and by about 0.3 e at most, in perchlorates, where our DFT code's match a calculation with all the electrons."}, "notes": ["Sites are numbered by element in the order of the structure's list, and are given only where an element's atoms differ by 0.05 e or more.", "A Bader charge is not an oxidation state: in a salt it's usually smaller, and in an alloy it also counts how the atoms share the space.", "Our own script averages the atoms' charges, and gives any maximum of the density on a bond between two like atoms of a non-metal or metalloid to those atoms.", "Electrons between the atoms, as in an electride, count as an atom's unless the density has a maximum there.", "The remaining notes are on the crystal's structure and ground state.", "r²SCAN can give a metal moments that are too large, or that the real one lacks, and can choose the wrong order."], "structure": {"cell": {"a": 8.227, "c": 7.939}, "sites": [["Y", "2b", 0, 0, 0.25], ["Y", "2c", "1/3", "2/3", 0.25], ["Ni", "4f", "1/3", "2/3", 0.6032], ["Ni", "6g", 0.5, 0, 0], ["Ni", "12j", 0.3735, 0.0456, 0.25], ["Ni", "12k", 0.1659, 0.3318, 0.0204]], "relaxed_in": "r²SCAN", "starting_structure": "a calculated one from the Materials Project"}, "values": {"mean_charges_e": {"Y": 1.76, "Ni": -0.21}, "charges_of_unlike_sites_e": {"Ni1": -0.06, "Ni2": -0.2, "Ni3": -0.2, "Ni4": -0.26}, "mean_basin_volumes_Å3": {"Y": 13.8, "Ni": 12.1}}, "ground_state": {"method": "r²SCAN", "program": "our DFT code", "energy_above_hull_meV_per_atom": 12, "magnetic_order": "ferromagnetic"}, "run_times": {"this_property": ["Our DFT code, r²SCAN single point with Bader charges (38 atoms, 252 k-points, spin-polarised): 3.9 min on 16 vCPUs (AMD EPYC)."]}}